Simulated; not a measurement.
{"property": "core-level binding energies and their shifts (XPS)", "surface": "bare Ru(0001)", "species": "AlMe3 (trimethylaluminium), adsorbed whole. Its Al is bonded to 3 Ru of the surface; 3 of its C are each bonded to 1 Ru of the surface.", "structure_from": "r²SCAN+rVV10 in our DFT code relaxed it, after a search with a learned potential. It's the lowest structure found in which the adsorbate stays whole, but the search also met a lower product of a reaction. In that functional it lies at -2.29 eV from the clean slab and the free adsorbate.", "series": ["Core levels after adsorption of the methylaluminium chlorides on bare Ru(0001), changing the number of Cl", "Core levels after adsorption of compounds of Al on bare Ru(0001), changing the ligands", "Core levels after adsorption of the compounds MMe3 on bare Ru(0001), changing the central atom M", "Core levels after adsorption of AlMe3 on the close-packed faces of bare metals, changing the metal", "Core levels after adsorption of AlMe3 on the metals, nitrides and oxides that meet in selective deposition, changing the surface", "Core levels after adsorption of AlMe3 on Ru(0001), changing how the surface is ended"], "slab": "The slab was cut from the bulk crystal, with 4 atomic layers. The lowest 2 are held at the bulk's places. Here its cell has 64 Ru, Al, 3 C and 9 H in all, on 1.01 nm², which makes 0.99 of the added species per nm².", "definition": "A binding energy is the energy that takes one electron out of that atom's core shell, with the other electrons relaxed and the nuclei held, as in the main line of an X-ray photoelectron spectrum (XPS). It counts from the Fermi level. For a shift from a gas, the clean face's work function is added. A shift is this line less the other, so that a positive one is a higher binding energy. Its initial-state part is the change in the depth of the shell's Kohn–Sham level without a hole, and its final-state part is the rest, which is negative where the hole is better screened. Satellites, multiplets and vibrations are left out.", "method": "Plane-wave PAW DFT in VASP 6.6.1, in r²SCAN, RPBE and PBEsol, all on that one structure, with a cutoff of 450 eV, real-space projectors, Gaussian smearing of 0.15 eV, a shifted 3×3 mesh, and the Coulomb kernel cut off across the vacuum. The PAW files are Ru, Al_GW, C and H. Each energy is the difference of two self-consistent total energies, with and without the hole (ΔSCF). The hole is spherical and has no spin, and the rest of the core is frozen. The runs have no spin. The electron goes to the Fermi level. Our own classical correction, for a charge and its mirror image with the calculated dipole, takes out the repulsion of the hole's periodic images. Charges are Bader's, from critic2, and count the hole's own. They're only a rough guide to a shift, since a hole makes its atom's basin swell, and the border between two atoms of one element moves easily. So a species' gain of Bader electrons overstates what the hole draws from the slab, most of all where its atom is bonded to the surface. A bond here is a distance within about 0.4 Å of the sum of two covalent radii.", "scale": "The calculation gives only differences, so each functional is made to match one measured line of each element, which no shift depends on: Al 2p3/2 at 72.7 eV from the Fermi level in aluminium (as given by Preobrajenski et al., 2021); C 1s at 290.84 eV in CH4 gas (as given by Wang and Chong, 2025); Ru 3d5/2 at 280 eV from the Fermi level in ruthenium (as given by the X-Ray Data Booklet).", "known_errors": "Our lab check was on faces of metals, clean and with atoms or small molecules. r²SCAN missed 19 measured shifts of the substrate's own top atoms by 0.07 eV on average, or 20% of their mean size (RPBE by 0.06 eV and PBEsol by 0.06 eV), and by 0.1 at most, and had the right sign in 15 of the 15 of 0.2 eV or more. It missed 34 binding energies by 0.20 eV on average, or 0.05% (RPBE by 0.26 eV and PBEsol by 0.27 eV), and by 0.7 at most. In a change of those from one species or surface to another it missed by 0.29 eV, or 23% of the changes' mean size. That met our own marks. It had no case like this one, with such a species on this sort of substrate, so these values' errors may be larger. The scale of Al is set in a metallic crystal, and carries over to other materials less well. On such scales r²SCAN's binding energies of gases were off from measurements by -0.1 to +0.1 eV for Sn, -1.2 to -0.3 eV for Ti, -1.1 to -0.3 eV for Cr, +0.3 to +0.4 eV for Fe and +0.2 to +0.9 eV for Co (at most 0.3%), and no other element was tested. A distance between such a line and another element's has that error too, and shifts between like compounds should be surer. On the molecules by which we chose the PAW files, r²SCAN's shifts differed on average from those of all-electron PySCF, whose whole core relaxes, by 0.15 eV for Al (6%; 6 molecules; 0.09 eV in the final-state part alone), 0.05 eV for C (1%; 10 molecules; 0.03 eV in the final-state part alone) and 0.34 eV for Ru (5%; 3 molecules; 0.07 eV in the final-state part alone). In tests on Al, Cu or Ru, a line moved by 0.02 eV on average and 0.07 at most with the holes twice as far apart, at the same coverage (6 holes, in PBEsol); by 0.01 eV on average and 0.02 at most with a finer k-mesh (6 holes, in PBEsol); by 0.04 eV on average and 0.14 at most with a cutoff of 600 eV and exact projectors (6 holes, in r²SCAN). At the top of a tall species the holes' distance moved one by 0.11 eV. No thicker slab of a metal was tested. No shift of a surface species from a free molecule was checked against measurements, and such a one also has the error of the face's vacuum level. The lines are for this coverage, and include the field of the species in the other cells. In three PBEsol tests outside metals, a quarter of the coverage moved a line by 0.14 to 0.37 eV, or 14 to 27% of the species' change to the vacuum level. A line also depends on its structure: bonds 0.02 Å shorter moved one molecule's Hf 4f by 0.22 eV.", "substrate": {"about": "Its own lines are of a hole in a supercell of 96 atoms of the bulk crystal, at the slab's calculated lattice. The scales' crystals have lattices of their own, so even a pure metal's line can differ a little from the one that sets its scale.", "binding_energy_eV": {"Ru 3d5/2": {"r²SCAN": 279.99, "RPBE": 280.0, "PBEsol": 279.99}}, "clean_face's_work_function_eV": {"r²SCAN": 5.05, "RPBE": 4.87, "PBEsol": 5.17}, "work_function_with_the_species_in_r²SCAN_eV": 4.04}, "lines": [{"line": "Al 2p3/2", "atom": "Al1", "which_is": "Al in AlMe3, bonded to 3 C, and to 3 Ru of the surface", "atoms_like_it_with_itself": 1, "bond_lengths_ang": {"C": [2.01, 2.01, 2.11], "surface Ru": [2.47, 2.51, 2.51]}, "height_over_the_clean_face's_outermost_heavy_atom_ang": 1.9, "binding_energy_eV": {"r²SCAN": 72.62, "RPBE": 72.63, "PBEsol": 72.55}, "shifts": [{"from": "free AlMe3's Al bonded to 3 C", "eV": {"r²SCAN": -1.67, "RPBE": -1.78, "PBEsol": -1.59}, "initial-state_part_in_r²SCAN_eV": 1.41, "final-state_part_in_r²SCAN_eV": -3.08}], "in_r²SCAN": {"bader_charge_without_and_with_the_hole_e": [2.23, 1.76], "species'_gain_of_bader_electrons_with_the_hole": 1.16, "correction_for_the_hole's_images_already_included_eV": -0.01}}, {"line": "C 1s", "atom": "C2", "which_is": "C in AlMe3, bonded to 3 H and Al, and to Ru of the surface", "atoms_like_it_with_itself": 2, "bond_lengths_ang": {"H": [1.09, 1.1, 1.11], "Al": [2.01], "surface Ru": [2.54]}, "height_over_the_clean_face's_outermost_heavy_atom_ang": 2.6, "binding_energy_eV": {"r²SCAN": 283.45, "RPBE": 283.49, "PBEsol": 283.5}, "shifts": [{"from": "free AlMe3's C bonded to 3 H and Al", "eV": {"r²SCAN": -0.96, "RPBE": -1.09, "PBEsol": -0.86}, "initial-state_part_in_r²SCAN_eV": 1.92, "final-state_part_in_r²SCAN_eV": -2.88}], "in_r²SCAN": {"bader_charge_without_and_with_the_hole_e": [-0.7, -1.36], "species'_gain_of_bader_electrons_with_the_hole": 0.52, "correction_for_the_hole's_images_already_included_eV": -0.03}}, {"line": "C 1s", "atom": "C3", "which_is": "C in AlMe3, bonded to 3 H and Al, and to Ru of the surface", "atoms_like_it_with_itself": 1, "bond_lengths_ang": {"H": [1.09, 1.09, 1.12], "Al": [2.11], "surface Ru": [2.34]}, "height_over_the_clean_face's_outermost_heavy_atom_ang": 2.4, "binding_energy_eV": {"r²SCAN": 283.98, "RPBE": 284.02, "PBEsol": 284.03}, "shifts": [{"from": "free AlMe3's C bonded to 3 H and Al", "eV": {"r²SCAN": -0.42, "RPBE": -0.56, "PBEsol": -0.34}, "initial-state_part_in_r²SCAN_eV": 2.5, "final-state_part_in_r²SCAN_eV": -2.92}], "in_r²SCAN": {"bader_charge_without_and_with_the_hole_e": [-0.56, -1.3], "species'_gain_of_bader_electrons_with_the_hole": 0.57, "correction_for_the_hole's_images_already_included_eV": -0.02}}, {"line": "Ru 3d5/2", "atom": "Ru4", "which_is": "surface Ru bonded to 9 Ru, and to Al and C of the species", "atoms_like_it_with_itself": 3, "bond_lengths_ang": {"Ru": "2.61 to 2.86", "species Al": [2.51], "species C": [2.54]}, "height_over_the_clean_face's_outermost_heavy_atom_ang": 0.1, "binding_energy_eV": {"r²SCAN": 279.7, "RPBE": 279.7, "PBEsol": 279.72}, "shifts": [{"from": "the substrate's own line", "eV": {"r²SCAN": -0.3, "RPBE": -0.29, "PBEsol": -0.27}, "initial-state_part_in_r²SCAN_eV": -0.28, "final-state_part_in_r²SCAN_eV": -0.02}], "in_r²SCAN": {"bader_charge_without_and_with_the_hole_e": [-0.15, -0.38], "correction_for_the_hole's_images_already_included_eV": 0.0}}], "agreement_of_the_functionals": {"shifts_whose_sign_they_agree_on": 4, "shifts_whose_sign_they_disagree_on": 0, "their_mean_span": "0.17 eV, or 20% of the shifts' mean size"}, "clean_face's_top_atoms'_binding_energies_in_r²SCAN_eV": ["Ru bonded to 9 Ru, 0.0 Å deep: 279.65", "Ru bonded to 12 Ru, 2.0 Å deep: 280.16"], "structure": {"about": "In Å, with z along the outward normal. The atoms with lines are numbered, and the rest of the species and the slab's nearest atoms follow.", "cell_ang": [[10.788, 0.0, 0.0], [-5.394, 9.343, 0.0], [0.0, 0.0, 20.0]], "atoms": ["Al1 0.00 0.00 0.00", "C2 -1.70 -0.85 0.65", "C3 0.01 2.06 0.44", "Ru4 -1.43 -0.85 -1.88", "H -0.89 2.68 0.56", "H 0.90 2.67 0.55", "H 0.01 1.46 1.38", "C 1.70 -0.85 0.64", "H 2.23 -0.07 1.19", "H 2.49 -1.37 0.07", "H 1.33 -1.62 1.33", "H -1.33 -1.62 1.34", "H -2.23 -0.06 1.19", "H -2.49 -1.37 0.08", "Ru 1.43 -0.84 -1.88", "Ru 0.00 1.63 -1.86", "Ru -2.69 -0.02 -4.01", "Ru -1.34 -2.36 -4.00", "Ru -6.71 -0.79 -1.97", "Ru -4.07 -0.79 -1.97", "Ru -2.70 -3.17 -1.96", "Ru 0.00 -0.03 -3.96", "Ru -2.69 6.18 -1.96", "Ru 0.00 -3.18 -1.95", "Ru -2.73 1.55 -1.96", "Ru -1.37 3.89 -1.97", "Ru -4.02 -5.45 -1.97", "Ru -2.66 -7.78 -1.96"]}, "run_times": ["the ground state of a slab in VASP, in PBEsol and then RPBE and then r²SCAN (77 atoms): 1,342 s on 16 vCPUs (AMD EPYC).", "a core hole of a slab in VASP, in PBEsol and then RPBE and then r²SCAN, 4 runs (77 atoms): 1,099 to 2,039 s each on 16 vCPUs (AMD EPYC)."]}